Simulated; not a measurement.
{"formula": "SrNi2TeO6", "space_group": "R3", "property": "band gap", "method": {"name": "HSE06, without phonons or spin–orbit coupling, but for the values that name the coupling", "program": "dft", "known_error": "In our tests on 44 magnetic insulators of 3d metals, HSE06 missed the measured gap, mostly an edge of absorption, by 0.7 eV on average, and was usually too wide."}, "notes": ["Whether the gap is direct is judged in the zone of the magnetic cell, which is twice as large as the crystal's primitive cell and folds its bands.", "Excitations within a partly filled d shell can absorb light far below this gap.", "That is with the moments along c, and is only an estimate, since a magnet's band edges may be other states in the two methods.", "The remaining notes are on the crystal's structure and ground state.", "r²SCAN+U can choose the wrong magnetic order, or give one to a crystal that really has none."], "structure": {"cell": {"a": 5.451, "c": 13.595}, "sites": [["Sr", "3a", 0, 0, 0], ["Ni", "3a", 0, 0, 0.2462], ["Ni", "3a", 0, 0, 0.5446], ["Te", "3a", 0, 0, 0.749], ["O", "9b", 0.0182, 0.6286, 0.4918], ["O", "9b", 0.1165, 0.3644, 0.3212]], "relaxed_in": "r²SCAN+U (U = 2.4 eV on Ni)", "starting_structure": "a calculated one from the Open Quantum Materials Database"}, "values": {"band_gap_eV": 3.35, "gap_type": "direct", "least_direct_gap_eV": 3.35, "band_gap_with_spin_orbit_eV": 3.35, "sizes_of_the_largest_moments_within_atomic_spheres_μB": {"Ni": 1.72}}, "ground_state": {"method": "r²SCAN+U", "program": "dft", "energy_above_hull_meV_per_atom": 107, "band_gap_eV": 2.35, "band_gap_with_spin_orbit_eV": 2.35, "magnetic_order": "antiferromagnetic"}, "notes_on_the_results": {"notes": ["Spin–orbit coupling doesn't change the gap in r²SCAN+U on this structure, and so is taken not to change HSE06's.", "The remaining notes are on the crystal's structure and ground state.", "The crystal lies 107 meV per atom above another structure of this formula, one from our own calculations in space group C2/m."]}, "run_times": {"this_property": ["HSE06 single point (20 atoms, 32 k-points, spin-polarised): 76 s on 16 vCPUs (Intel Xeon)."]}}